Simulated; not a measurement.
{"material": "I4₁/amd Zr₉S₂(110) on Fm-3m NiSi₂(110)", "family": "joints between two conductors", "design": {"substrate": "NiSi2", "film": "Zr9S2", "fit": 1}, "method": "One abrupt interface between two stoichiometric slabs in vacuum, at 0 K, with the film strained to the substrate. Indices are on the axes of each space group's standard setting. Each crystal was relaxed beforehand in r²SCAN+rVV10 in VASP. The learned potential PET-MAD ranked its faces and endings, and with D3 chose the arrangement, and but for magnetic metals and some other magnets set the film's thinning and inner displacements and each slab's far face, which DFT holds as they are. r²SCAN+rVV10 in our DFT code (PAW, 480 eV, dipole correction) relaxed up to 6 Å on each side of the interface, and the same atoms of each slab alone, for up to three pairs of endings. The values are those of the pair with the highest work of separation less the cost of its two cuts, which is the potential's less what the bare slabs gain in DFT.", "check_against_measurements": {"summary": "The works were compared with published values for 30 pairs. The 6 pairs of solid elements, whose values rest on estimated surface energies, were 0.27 J/m² off (root mean square), but the 24 of a metal on a carbide, nitride or boride, mostly measured as liquid drops and then raised by 28% (the median by which the solid metals' calculated surface energies exceed their liquids' measured surface tensions), were 1.3 J/m² too high on average, and their differences hardly beat predicting none (1.15 against 1.26 J/m²). The work functions of 41 faces, nearly all of elements, were 0.31 eV off, and 0.11 eV too low on average. Works between other compounds, and the distance, are unchecked. About a fifth of the library was added after this comparison: most of its magnets, ordered alloys and semimetals, every crystal of over 24 atoms, and those with Pr, Nd or a noble gas.", "properties": {"work of separation": {"bar": "missed, with an error in a change of 1.18 J/m², against a bar of 0.45 and 1.44 for predicting no change", "least_change_taken_as_resolved": "1.45 J/m²"}, "contact potential": {"bar": "missed, with an error in a change of 0.41 eV, against a bar of 0.30 and 0.82 for predicting no change", "least_change_taken_as_resolved": "0.45 eV"}}}, "warnings": ["Only those faces of Zr₉S₂ that have small cells were tried, so it may have one of lower energy.", "Nothing tests how far the two crystals would react in time, or whether this interface could be grown. Other faces, endings or oxygen contents can give very different values."], "caution": "Some of these results are doubtful; see the notes after them.", "substrate": {"formula": "NiSi2", "space_group": "Fm-3m", "lattice_lengths_A": [5.375, 5.375, 5.375], "face": "(110)", "cells_in_the_ending": 1, "outer_planes_before_relaxing": "NiSi₂, NiSi₂ at 1.9 Å", "on_the_relaxed_bare_face": "each element's outermost atom lies at a depth of 0.0 Å for Si and 0.1 Å for Ni", "bare_work_function_eV": 4.73}, "film": {"formula": "Zr9S2", "space_group": "I4_1/amd", "lattice_lengths_A": [9.785, 9.785, 19.189], "face": "(110)", "cells_in_the_ending": 1, "outer_planes_before_relaxing": "Zr₄, Zr₂ at 0.5 Å, Zr₂ at 0.9 Å, Zr₄ at 1.3 Å", "on_the_relaxed_bare_face": "each element's outermost atom lies at a depth of 0.0 Å for Zr and 2.2 Å for S", "note": "The lattice lengths are the unstrained crystal's, and the bare levels the strained film's.", "bare_work_function_eV": 3.44}, "fit": "1 cell of Zr₉S₂(110) on 6 of NiSi₂(110), with [1-1-1] along [1-1-4], in 122.6 Å² and 214 atoms; the film is strained by −3.0% and −4.9% in the plane and +3.2% along its normal", "values": {"work_of_separation_J_per_m2": 3.77, "shortest_distance_across_A": 2.55, "contact_potential_eV": -1.29}, "standard_errors": {}, "definitions": {"work_of_separation_J_per_m2": "The energy to part the interface into two relaxed slabs, with the film still strained.", "shortest_distance_across_A": "The shortest distance between an atom of the substrate and one of the film.", "contact_potential_eV": "The film's work function less the substrate's, on the bare faces that join."}, "search": ["the learned potential PET-MAD, with D3's dispersion, relaxed 48 placings of 3 pairs of endings, and has a work of separation of 3.92 J/m² for this one", "NiSi₂ ends, before relaxing and in one cell of its face, in NiSi₂, NiSi₂ at 1.9 Å", "Zr₉S₂ ends, before relaxing and in one cell of its face, in Zr₄, Zr₂ at 0.5 Å, Zr₂ at 0.9 Å, Zr₄ at 1.3 Å"], "other_endings": ["in the same DFT with Zr₉S₂ ending in Zr₂, Zr₄ at 0.8 Å, Zr₂S at 1.5 Å, Zr₂S₂ at 1.9 Å, which ranks 0.30 J/m² behind: contact potential −1.17 eV and work of separation 3.44 J/m², with a bare work function of 3.56 eV for Zr₉S₂ and Zr–Si nearest across (its joined cell's furthest atom, of Zr, moved 2.23 Å; less sure, for a rearranged joined cell)", "in the same DFT with Zr₉S₂ ending in Zr₂S, Zr₂S₂ at 0.5 Å, Zr₂S at 0.9 Å, Zr₄ at 1.6 Å, which ranks 0.61 J/m² behind: contact potential −1.50 eV and work of separation 3.15 J/m², with a bare work function of 3.23 eV for Zr₉S₂ and Zr–Si nearest across (its joined cell's furthest atom, of Zr, moved 2.83 Å; less sure, for a rearranged joined cell and the start of a reaction or of mixing)"], "bonding": "shortest distance across 2.55 Å (Zr–Si, the film's atom first); contacts within 1.17 times their covalent radii and 0.7 Å of both atoms' shortest: Zr–Si 28.6 per nm² at 2.55–3.22 Å, Zr–Ni 18.0 per nm² at 2.70–3.34 Å", "structure": {"cell_A": [[3.8, 10.749, 0.0], [-11.401, 0.0, 0.0], [0.0, 0.0, 40.32]], "symbols": "Ni Si Si Ni Si Si Ni Si Si Ni Si Si Ni Si Si Ni Si Si Ni Si Si Ni Si Si Ni Si Si Ni Si Si Ni Si Si Ni Si Si Ni Si Si Ni Si Si Ni Si Si Ni Si Si Ni Si Si Ni Si Si Ni Si Si Ni Si Si Ni Si Si Ni Si Si Ni Si Si Ni Si Si Ni Si Si Ni Si Si Ni Si Si Ni Si Si Ni Si Si Ni Si Si Ni Si Si Ni Si Si Ni Si Si Ni Si Si Ni Si Si Ni Si Si Ni Si Si Ni Si Si Ni Si Si Ni Si Si Ni Si Si Ni Si Si Zr Zr S Zr Zr S S S Zr Zr Zr Zr Zr Zr Zr Zr Zr Zr Zr Zr Zr Zr Zr Zr S Zr Zr S S S Zr Zr Zr Zr Zr Zr Zr Zr Zr Zr Zr Zr Zr Zr Zr Zr S Zr Zr S S S Zr Zr Zr Zr Zr Zr Zr Zr Zr Zr Zr Zr Zr Zr Zr Zr S Zr Zr S S S Zr Zr Zr Zr Zr Zr Zr Zr Zr Zr Zr Zr Zr Zr", "substrate_atoms": 126, "positions_from_the_learned_potential_A": [[-7.6, 0.0, 7.14], [-5.7, 1.43, 7.03], [-5.7, 3.95, 7.03], [-5.7, 2.69, 9.08], [-7.6, 4.03, 8.92], [-7.6, 1.35, 8.92], [-7.6, 0.0, 10.87], [-5.7, 1.33, 10.87], [-5.7, 4.05, 10.88], [-5.7, 2.69, 12.75], [-7.6, 4.03, 12.75], [-7.6, 1.34, 12.75], [-3.8, 10.74, 14.63], [-5.7, 1.31, 14.61], [-5.71, 4.06, 14.6], [-5.72, 2.69, 16.41], [-7.59, 4.06, 16.54], [-7.61, 1.35, 16.5], [-7.59, 0.08, 18.41], [-5.75, 1.46, 18.43], [-5.71, 3.92, 18.37], [-7.6, 5.38, 7.14], [-5.7, 6.8, 7.03], [-5.7, 9.33, 7.03], [-5.7, 8.06, 9.08], [-7.6, 9.4, 8.92], [-7.6, 6.73, 8.92], [-7.6, 5.38, 10.87], [-5.7, 6.7, 10.87], [-5.7, 9.42, 10.88], [-5.7, 8.06, 12.75], [-7.6, 9.41, 12.75], [-7.6, 6.72, 12.75], [-7.6, 5.41, 14.65], [-5.69, 6.72, 14.65], [-5.69, 9.39, 14.65], [-5.64, 8.04, 16.55], [-7.57, 9.42, 16.6], [-7.57, 6.69, 16.63], [-7.58, 5.31, 18.5], [-5.65, 6.79, 18.54], [-5.65, 9.31, 18.48], [-3.8, 0.0, 7.14], [-1.9, 1.43, 7.03], [-1.9, 3.95, 7.03], [-1.9, 2.69, 9.08], [-3.8, 4.03, 8.92], [-3.8, 1.35, 8.92], [-3.8, 0.0, 10.87], [-1.9, 1.33, 10.87], [-1.9, 4.05, 10.88], [-1.9, 2.69, 12.75], [-3.8, 4.03, 12.75], [-3.8, 1.34, 12.75], [0.0, 10.71, 14.64], [-1.9, 1.29, 14.61], [-1.9, 4.04, 14.62], [-1.92, 2.64, 16.43], [-3.8, 4.01, 16.49], [-3.84, 1.33, 16.53], [-3.88, 0.11, 18.5], [-1.91, 1.41, 18.43], [-1.94, 3.92, 18.39], [-3.8, 5.38, 7.14], [-1.9, 6.8, 7.03], [-1.9, 9.33, 7.03], [-1.9, 8.06, 9.08], [-3.8, 9.4, 8.92], [-3.8, 6.73, 8.92], [-3.8, 5.38, 10.87], [-1.9, 6.7, 10.87], [-1.9, 9.42, 10.88], [-1.9, 8.06, 12.75], [-3.8, 9.41, 12.75], [-3.8, 6.72, 12.75], [-3.8, 5.38, 14.62], [-1.9, 6.73, 14.65], [-1.91, 9.4, 14.65], [-1.91, 8.07, 16.55], [-3.78, 9.45, 16.57], [-3.77, 6.67, 16.57], [-3.77, 5.27, 18.37], [-1.96, 6.74, 18.5], [-1.96, 9.42, 18.52], [-11.4, 0.0, 7.14], [-9.5, 1.43, 7.03], [-9.5, 3.95, 7.03], [-9.5, 2.69, 9.08], [0.0, 4.03, 8.92], [0.0, 1.35, 8.92], [-0.0, 0.0, 10.87], [-9.5, 1.33, 10.87], [-9.5, 4.05, 10.88], [-9.5, 2.69, 12.75], [0.0, 4.03, 12.75], [0.0, 1.34, 12.75], [-7.6, 10.72, 14.64], [-9.5, 1.33, 14.62], [-9.5, 4.07, 14.62], [-9.5, 2.72, 16.44], [-0.04, 4.01, 16.51], [0.01, 1.34, 16.52], [-11.36, 0.07, 18.43], [-9.47, 1.44, 18.38], [-9.5, 3.97, 18.43], [0.0, 5.38, 7.14], [1.9, 6.8, 7.03], [1.9, 9.33, 7.03], [1.9, 8.06, 9.08], [0.0, 9.4, 8.92], [0.0, 6.73, 8.92], [-0.0, 5.38, 10.87], [1.9, 6.7, 10.87], [1.9, 9.42, 10.88], [1.9, 8.06, 12.75], [0.0, 9.41, 12.75], [0.0, 6.72, 12.75], [-0.0, 5.4, 14.64], [1.9, 6.74, 14.69], [1.9, 9.38, 14.69], [1.91, 8.06, 16.66], [-0.03, 9.44, 16.62], [-0.03, 6.69, 16.59], [-0.11, 5.27, 18.43], [1.81, 6.45, 18.35], [1.86, 9.71, 18.35], [-0.56, 2.89, 33.29], [-7.73, 5.32, 33.29], [-2.24, 9.48, 33.27], [-2.26, 5.31, 32.88], [-6.0, 2.9, 32.88], [-2.1, 0.94, 33.14], [-6.18, 7.27, 33.15], [-9.84, 4.1, 32.65], [-3.79, 7.72, 32.46], [-4.49, 0.49, 32.48], [1.86, 9.33, 31.84], [-6.34, 9.63, 31.84], [-9.46, 1.78, 31.59], [1.17, 6.43, 31.6], [-5.2, 5.22, 31.45], [-3.08, 2.99, 31.45], [-1.08, 8.46, 31.07], [-3.4, 10.51, 31.07], [-0.85, 1.07, 30.63], [-7.43, 7.15, 30.63], [-8.13, 4.14, 30.53], [-0.16, 4.08, 30.53], [-2.53, 5.85, 29.98], [-5.76, 2.37, 29.97], [-7.94, 9.48, 29.72], [-4.32, 8.06, 29.5], [-3.96, 0.16, 29.5], [-8.11, 1.69, 29.41], [-0.17, 6.53, 29.41], [-4.14, 4.11, 29.15], [-5.78, 10.45, 28.92], [1.3, 8.52, 28.92], [-9.25, 5.67, 28.35], [-10.43, 2.54, 28.36], [-2.07, 2.88, 28.21], [-6.22, 5.32, 28.2], [-6.63, 0.1, 27.88], [-1.66, 8.12, 27.88], [-7.36, 8.11, 27.44], [-0.92, 0.09, 27.44], [-0.53, 5.31, 27.12], [-7.75, 2.89, 27.11], [-4.73, 2.54, 26.94], [-3.55, 5.68, 26.95], [-4.41, 8.55, 26.39], [-0.06, 10.42, 26.39], [-9.84, 4.11, 26.17], [-9.64, 0.22, 25.88], [1.36, 7.99, 25.88], [-5.85, 6.54, 25.87], [-2.43, 1.68, 25.87], [-2.23, 9.48, 25.57], [-0.08, 2.4, 25.39], [-8.24, 5.87, 25.39], [-5.89, 4.08, 25.09], [-2.51, 4.13, 24.8], [-1.7, 7.15, 24.61], [-6.62, 1.06, 24.75], [2.33, 10.46, 24.26], [-6.78, 8.5, 24.35], [-8.73, 3.23, 23.78], [0.43, 5.14, 23.87], [-4.48, 6.29, 23.55], [-3.66, 1.6, 23.55], [-0.55, 9.48, 23.16], [-3.85, 9.45, 23.32], [-10.24, 0.76, 23.1], [2.0, 7.74, 22.71], [-3.5, 4.05, 22.31], [-1.06, 2.82, 22.49], [-7.48, 5.53, 22.44], [-0.44, 6.98, 22.15], [-7.77, 1.2, 22.31], [-7.73, 9.56, 22.07], [-1.8, 5.26, 20.82], [-5.86, 3.01, 22.48], [-5.7, 0.21, 20.91], [-2.76, 8.06, 20.92], [-5.74, 7.96, 21.44], [-2.0, 0.08, 20.94], [1.46, 5.31, 20.83], [-7.66, 2.79, 20.2], [-3.77, 2.63, 20.14], [-5.28, 5.25, 20.65], [-5.58, 10.72, 20.61], [0.17, 8.18, 19.92], [-8.04, 8.06, 19.78], [0.04, 2.62, 20.04]], "relaxed_positions_A": [[-7.6, 0.0, 7.14], [-5.7, 1.43, 7.03], [-5.7, 3.95, 7.03], [-5.7, 2.69, 9.08], [-7.6, 4.03, 8.92], [-7.6, 1.35, 8.92], [-7.6, 0.0, 10.87], [-5.7, 1.33, 10.87], [-5.7, 4.05, 10.88], [-5.7, 2.69, 12.75], [-7.6, 4.03, 12.75], [-7.6, 1.34, 12.75], [-3.8, 10.73, 14.64], [-5.7, 1.33, 14.63], [-5.71, 4.05, 14.63], [-5.71, 2.7, 16.45], [-7.61, 4.06, 16.56], [-7.61, 1.35, 16.54], [-7.6, 0.08, 18.45], [-5.75, 1.46, 18.48], [-5.73, 3.92, 18.44], [-7.6, 5.38, 7.14], [-5.7, 6.8, 7.03], [-5.7, 9.33, 7.03], [-5.7, 8.06, 9.08], [-7.6, 9.4, 8.92], [-7.6, 6.73, 8.92], [-7.6, 5.38, 10.87], [-5.7, 6.7, 10.87], [-5.7, 9.42, 10.88], [-5.7, 8.06, 12.75], [-7.6, 9.41, 12.75], [-7.6, 6.72, 12.75], [-7.61, 5.41, 14.65], [-5.69, 6.73, 14.67], [-5.69, 9.38, 14.67], [-5.65, 8.04, 16.57], [-7.57, 9.42, 16.6], [-7.58, 6.69, 16.64], [-7.61, 5.32, 18.5], [-5.69, 6.79, 18.56], [-5.68, 9.3, 18.51], [-3.8, 0.0, 7.14], [-1.9, 1.43, 7.03], [-1.9, 3.95, 7.03], [-1.9, 2.69, 9.08], [-3.8, 4.03, 8.92], [-3.8, 1.35, 8.92], [-3.8, 0.0, 10.87], [-1.9, 1.33, 10.87], [-1.9, 4.05, 10.88], [-1.9, 2.69, 12.75], [-3.8, 4.03, 12.75], [-3.8, 1.34, 12.75], [-0.0, 10.71, 14.65], [-1.91, 1.31, 14.63], [-1.9, 4.03, 14.64], [-1.92, 2.64, 16.46], [-3.8, 4.02, 16.52], [-3.84, 1.33, 16.56], [-3.87, 0.08, 18.52], [-1.92, 1.4, 18.48], [-1.94, 3.91, 18.43], [-3.8, 5.38, 7.14], [-1.9, 6.8, 7.03], [-1.9, 9.33, 7.03], [-1.9, 8.06, 9.08], [-3.8, 9.4, 8.92], [-3.8, 6.73, 8.92], [-3.8, 5.38, 10.87], [-1.9, 6.7, 10.87], [-1.9, 9.42, 10.88], [-1.9, 8.06, 12.75], [-3.8, 9.41, 12.75], [-3.8, 6.72, 12.75], [-3.79, 5.39, 14.63], [-1.91, 6.74, 14.67], [-1.91, 9.39, 14.67], [-1.9, 8.08, 16.58], [-3.79, 9.45, 16.6], [-3.77, 6.68, 16.6], [-3.78, 5.29, 18.42], [-1.95, 6.74, 18.53], [-1.98, 9.42, 18.55], [-11.4, 0.0, 7.14], [-9.5, 1.43, 7.03], [-9.5, 3.95, 7.03], [-9.5, 2.69, 9.08], [0.0, 4.03, 8.92], [0.0, 1.35, 8.92], [-0.0, 0.0, 10.87], [-9.5, 1.33, 10.87], [-9.5, 4.05, 10.88], [-9.5, 2.69, 12.75], [0.0, 4.03, 12.75], [0.0, 1.34, 12.75], [-7.6, 10.72, 14.63], [-9.51, 1.33, 14.63], [-9.5, 4.06, 14.63], [-9.51, 2.71, 16.46], [-0.04, 4.01, 16.53], [0.01, 1.34, 16.53], [-11.38, 0.05, 18.44], [-9.48, 1.45, 18.42], [-9.52, 3.95, 18.47], [0.0, 5.38, 7.14], [1.9, 6.8, 7.03], [1.9, 9.33, 7.03], [1.9, 8.06, 9.08], [0.0, 9.4, 8.92], [0.0, 6.73, 8.92], [-0.0, 5.38, 10.87], [1.9, 6.7, 10.87], [1.9, 9.42, 10.88], [1.9, 8.06, 12.75], [0.0, 9.41, 12.75], [0.0, 6.72, 12.75], [-0.01, 5.4, 14.64], [1.89, 6.75, 14.69], [1.9, 9.37, 14.69], [1.91, 8.07, 16.65], [-0.03, 9.45, 16.63], [-0.03, 6.69, 16.6], [-0.1, 5.29, 18.43], [1.79, 6.51, 18.41], [1.86, 9.63, 18.42], [-0.55, 2.9, 33.37], [-7.71, 5.34, 33.37], [-2.23, 9.49, 33.35], [-2.25, 5.32, 32.95], [-5.99, 2.91, 32.96], [-2.09, 0.96, 33.22], [-6.17, 7.28, 33.23], [-9.83, 4.12, 32.73], [-3.78, 7.73, 32.54], [-4.48, 0.5, 32.56], [1.87, 9.34, 31.92], [-6.33, 9.64, 31.92], [-9.45, 1.79, 31.67], [1.19, 6.44, 31.68], [-5.19, 5.23, 31.53], [-3.06, 3.0, 31.53], [-1.07, 8.47, 31.15], [-3.39, 10.52, 31.15], [-0.84, 1.08, 30.71], [-7.42, 7.16, 30.71], [-8.11, 4.15, 30.61], [-0.14, 4.09, 30.6], [-2.51, 5.86, 30.06], [-5.74, 2.38, 30.05], [-7.93, 9.49, 29.8], [-4.3, 8.07, 29.58], [-3.94, 0.17, 29.58], [-8.1, 1.7, 29.49], [-0.15, 6.54, 29.49], [-4.13, 4.12, 29.23], [-5.77, 10.46, 29.0], [1.31, 8.53, 29.0], [-9.24, 5.68, 28.43], [-10.42, 2.55, 28.44], [-2.06, 2.89, 28.28], [-6.2, 5.34, 28.28], [-6.61, 0.11, 27.96], [-1.64, 8.13, 27.96], [-7.34, 8.13, 27.52], [-0.91, 0.11, 27.52], [-0.52, 5.32, 27.2], [-7.74, 2.91, 27.19], [-4.71, 2.55, 27.02], [-3.54, 5.69, 27.03], [-4.4, 8.56, 26.47], [-0.05, 10.43, 26.47], [-9.83, 4.12, 26.25], [-9.62, 0.23, 25.96], [1.38, 8.01, 25.96], [-5.84, 6.55, 25.95], [-2.42, 1.69, 25.95], [-2.22, 9.5, 25.65], [-0.08, 2.42, 25.45], [-8.24, 5.9, 25.44], [-5.87, 4.08, 25.09], [-2.5, 4.16, 24.9], [-1.66, 7.19, 24.65], [-6.55, 1.07, 24.76], [2.35, 10.47, 24.37], [-6.78, 8.53, 24.44], [-8.68, 3.23, 23.89], [0.46, 5.14, 23.9], [-4.49, 6.35, 23.62], [-3.66, 1.65, 23.65], [-0.53, 9.52, 23.2], [-3.87, 9.47, 23.4], [-10.29, 0.85, 23.12], [1.99, 7.77, 22.74], [-3.5, 4.08, 22.39], [-1.09, 2.84, 22.53], [-7.49, 5.56, 22.51], [-0.46, 6.98, 22.2], [-7.78, 1.19, 22.35], [-7.73, 9.58, 22.17], [-1.8, 5.25, 20.86], [-5.89, 3.01, 22.48], [-5.76, 0.18, 20.92], [-2.8, 8.06, 20.97], [-5.74, 7.97, 21.56], [-2.01, 0.07, 21.01], [1.47, 5.3, 20.87], [-7.71, 2.82, 20.27], [-3.75, 2.61, 20.25], [-5.26, 5.29, 20.68], [-5.61, 10.69, 20.65], [0.11, 8.21, 20.03], [-8.01, 8.01, 19.86], [0.04, 2.62, 20.06]], "largest_force_eV_per_A": 0.045}, "notes_on_the_results": {"warnings": ["The joined cell has rearranged, moving an atom of Zr in Zr₉S₂ by 2.3 Å, and another search could end elsewhere."]}, "run_times": ["structure search with the learned potential PET-MAD and D3 (214 atoms): 826 s on 16 vCPUs (AMD EPYC).", "r²SCAN+rVV10 relaxation of a slab in our DFT code, 7 runs (88 to 214 atoms): 80 to 688 s each on 16 vCPUs (AMD EPYC).", "r²SCAN+rVV10 single point of a slab in our DFT code, 3 runs (214 atoms): 295 to 403 s each on 60 vCPUs (AMD EPYC, Intel Xeon).", "r²SCAN+rVV10 single point of a slab in our DFT code, 4 runs (88 to 126 atoms): 135 to 170 s each on 16 vCPUs (AMD EPYC)."]}